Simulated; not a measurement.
{"formula": "Mg3TiPt4", "space_group": "Pmma", "property": "electric field gradients and quadrupole couplings", "method": {"name": "r²SCAN", "program": "dft", "known_error": "These runs use's own PAW data, which differ from the ground state's."}, "notes": ["The gradients are for atoms at rest. Vzz is the tensor's principal value of largest size. A coupling is the size of eQVzz/h, for the isotope's tabulated quadrupole moment Q (Stone, IAEA, INDC(NDS)-0833, 2021). A site's number counts its element's sites in the structure's order.", "Spin–orbit coupling is left out, which can move the gradients at and beside Pt. In our tests it moved some heavy elements' by next to nothing, and Bi's in Bi₂Se₃ by over half."], "caution": "Some of these results are doubtful; see the notes after them.", "values": {"sites": {"Mg1": {"Vzz_1e21_V_per_m2": -0.56, "asymmetry": 0.23, "isotope": "25Mg", "quadrupole_coupling_size_MHz": 2.71, "highest_NQR_line_MHz": 0.806}, "Mg2": {"Vzz_1e21_V_per_m2": 0.52, "asymmetry": 0.11, "isotope": "25Mg", "quadrupole_coupling_size_MHz": 2.48, "highest_NQR_line_MHz": 0.742}, "Mg3": {"Vzz_1e21_V_per_m2": 0.55, "asymmetry": 0.02, "isotope": "25Mg", "quadrupole_coupling_size_MHz": 2.63, "highest_NQR_line_MHz": 0.789}, "Ti": {"Vzz_1e21_V_per_m2": -1.15, "asymmetry": 0.43, "isotope": "49Ti", "quadrupole_coupling_size_MHz": 6.88, "highest_NQR_line_MHz": 1.45}, "Pt1": {"Vzz_1e21_V_per_m2": 15.2, "asymmetry": 0.53, "Vzz_axis": "at 56° to its shortest bond (to Mg)"}, "Pt2": {"Vzz_1e21_V_per_m2": -7.6, "asymmetry": 0.15, "Vzz_axis": "towards a neighbouring Pt"}}}, "structure": {"cell": {"a": 9.153, "b": 5.851, "c": 4.634}, "sites": [["Mg", "2a", 0, 0, 0], ["Mg", "2e", 0.25, 0, 0.4342], ["Mg", "2f", 0.25, 0.5, 0.4371], ["Ti", "2b", 0, 0.5, 0], ["Pt", "4h", 0, 0.2528, 0.5], ["Pt", "4k", 0.25, 0.2526, 0.9285]], "relaxed_in": "r²SCAN", "starting_structure": "a guess, made by putting other elements into another crystal's structure, and relaxing or resizing it with learned potentials"}, "ground_state": {"method": "r²SCAN", "program": "dft", "energy_above_hull_meV_per_atom": 5, "magnetic_order": "none"}, "notes_on_the_results": {"notes": ["By Löwdin's projections in the DFT code, Pt1's d orbitals hold 9.26 electrons, and dxy + dx²−y² − (dxz + dyz)/2 − dz² is −0.04, with z along the axis of Vzz; Pt2's d orbitals hold 9.25 electrons, and dxy + dx²−y² − (dxz + dyz)/2 − dz² is +0.07, with z along the axis of Vzz. These counts move charge from anions to cations, so they compare only between sites with like neighbours, and to about 0.03 electron. A positive imbalance makes Vzz more positive, but uneven p orbitals, which aren't counted, often outweigh it.", "The gradient at Pt1 and Pt2 is what is left of large parts that cancel.", "At Mg1, Mg2, Mg3 and Ti, a coarser mesh of k-points may change the gradient by up to a quarter, or by 0.04 × 10²¹ V/m² where it is small.", "We haven't compared a gradient at Pt1 and Pt2 with measurement, so the known error doesn't cover it.", "The remaining notes are on the crystal's structure and ground state.", "Learned potentials relaxed some other structures of this formula and put them higher, and DFT didn't calculate them, so one may still be lower."]}, "run_times": {"this_property": ["r²SCAN single point with electric field gradients (16 atoms, 792 k-points): 1.8 min on 4 vCPUs (Intel Xeon).", "r²SCAN single point with electric field gradients on a coarser k-mesh as a check (16 atoms, 378 k-points): 39 s on 4 vCPUs (Intel Xeon).", "r²SCAN single point (16 atoms, 378 k-points): 24 s on 16 vCPUs (Intel Xeon).", "Together these used 16 vCPU-minutes."]}}